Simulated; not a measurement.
{"formula": "Rb2KNaBr4", "space_group": "P2/m", "property": "band gap", "method": {"name": "HSE06, without phonons or spin–orbit coupling, but for the values that name the coupling", "program": "dft"}, "notes": ["The change that spin–orbit coupling makes to the gap is from HSE06 made self-consistent with it."], "values": {"band_gap_eV": 5.41, "gap_type": "direct", "valence_top_at": "Γ", "conduction_bottom_at": "Γ", "least_direct_gap_eV": 5.41, "band_gap_with_spin_orbit_eV": 5.23, "least_direct_gap_with_spin_orbit_eV": 5.23}, "structure": {"cell": {"a": 7.984, "b": 4.604, "c": 8.069, "beta": 109.13}, "sites": [["Rb", "1a", 0, 0, 0], ["Rb", "1e", 0.5, 0.5, 0], ["K", "1f", 0, 0.5, 0.5], ["Na", "1g", 0.5, 0, 0.5], ["Br", "2m", 0.2555, 0, 0.7272], ["Br", "2n", 0.2709, 0.5, 0.279]], "relaxed_in": "r²SCAN+rVV10", "starting_structure": "a calculated one from the Alexandria database"}, "ground_state": {"method": "r²SCAN+rVV10", "program": "dft", "energy_above_hull_meV_per_atom": 26, "band_gap_eV": 4.78, "magnetic_order": "none"}, "notes_on_the_results": {"on_the_method": {"known_error": "In our tests on ten ionic halides to which it gave 4 to 6 eV, HSE06 was 1.1 to 2.6 eV narrower than the measured band gap."}}, "run_times": {"this_property": ["HSE06 single point (8 atoms, 16 k-points): 5 s on 16 vCPUs (AMD EPYC).", "r²SCAN+SOC single point with band energies (8 atoms, 24 k-points, with a search for the band edges over many further k-points): 4 s on 16 vCPUs (AMD EPYC).", "HSE06 single point with band energies (8 atoms, 18 k-points, bands at 6 k-points): 6 s on 16 vCPUs (AMD EPYC).", "HSE06+SOC single point (8 atoms, 18 k-points): 27 s on 16 vCPUs (Intel Xeon).", "r²SCAN single point, 2 runs (8 atoms): 8 s (32 k-points) and 10 s (128 k-points) on 4 vCPUs (Intel Xeon).", "r²SCAN single point with band energies, 2 runs (8 atoms, 32 k-points): 6 s (bands at 5 k-points) and 12 s (bands at 96 k-points) on 4 vCPUs (Intel Xeon).", "Together these used 14 vCPU-minutes."]}}